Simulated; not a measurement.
{"material": "Pb(001) on ZrO₂(−111) (baddeleyite structure)", "family": "metal films on oxides and halides", "design": {"metal": "Pb(001)", "substrate": "ZrO2(-111)"}, "interface": "Pb(001) on ZrO₂(−111) (baddeleyite structure)", "metal_structure": "fcc", "model": "A clean film on a clean face, at 0 K. It is strained to a common cell with at least six of its atoms to a layer, and never to a smaller one or a multiple of that, even where the two lattices match, so it usually meets the face at many different sites. The work of adhesion is the work to part them, or twice the metal's surface energy if that is less. The contact angle follows from it by the Young–Dupré equation.", "method": "r²SCAN+rVV10 with PAW at 450 eV, in the DFT code. The learned potential PET-MAD searched for the face's reconstruction and the film's placing, and DFT relaxed the lowest that it found, with the ceramic's lower half held and the film's outer layers rigid. There is no dipole correction. Each material's crystal and surface energy, and an insulator's band edges, were calculated once beforehand, and aren't among this design's timed runs.", "check_against_measurements": {"summary": "The work of adhesion was compared with published wetting, mostly read at second hand (Harding 1970, Ogino 1973, Li 1992, Gladkikh 2015, and others). Nearly all is of liquid drops, whose works were divided by 0.78, the median ratio of the liquids' measured tensions to the calculated surface energies. On 46 pairs, changes were 0.73 J/m² off, against 0.84 for predicting none, but changes of substrate alone were no better than predicting none, and Fe, Co and Ni on silica came out about 1 J/m² too low. So the least change is supported only for a change of metal. A single contact angle, fitted to all pairs, does better, at 0.60. Pairs that reacted in the laboratory were left out, though some are allowed here, such as Ti on MgO. The angle was not scored, and the height and the barrier are unchecked. Three pairs that were found later, on Y₂O₃ and BaTiO₃, were missed by 0.4 to 0.6 J/m², and leave those figures nearly as they are. Only 16 of the listed crystals were compared, so the rest are unchecked, as are films of Sb, Bi and compounds.", "properties": {"work of adhesion": {"bar": "missed, with an error in a change of 0.73 J/m² where at most 0.45 was allowed, and 73% of signs right where 80% were needed", "least_change_taken_as_resolved": "0.8 J/m²"}}, "failed": {"a work of adhesion's change between two substrates": "an error in a change of 0.68 J/m², against a bar of 0.45 and 0.60 for predicting no change"}}, "work_of_adhesion_J_per_m2": 0.44, "work_to_part_J_per_m2": 0.44, "work_to_part_before_sides_relax_J_per_m2": 0.51, "work_to_part_by_PET_MAD_J_per_m2": 0.2, "given_back_as_sides_relax_J_per_m2": {"film": 0.02, "ceramic": 0.04}, "contact_angle_degrees": 93, "metal_surface_energy_J_per_m2": 0.47, "ceramic_surface_energy_mean_of_both_faces_J_per_m2": 1.38, "first_layer_above_highest_ceramic_atom_angstrom": 2.33, "first_layer_to_nearest_ceramic_atom": {"Pb–O": {"least_angstrom": 2.54, "mean_angstrom": 3.11, "film_atoms": 11, "film_atoms_near_the_least": 3, "near_means_within_angstrom": 0.35}, "Pb–Zr": {"least_angstrom": 3.57, "mean_angstrom": 3.82, "film_atoms": 11, "film_atoms_near_the_least": 8, "near_means_within_angstrom": 0.35}}, "in_the_top_angstrom_of_a_cell_of_the_bare_face": "4 O and 1 Zr", "area_angstrom2": 133.0, "film_principal_strains": [0.045, -0.0567], "angle_as_laid_between_film_shortest_in_plane_bond_and_face_shortest_repeat_degrees": 32.6, "k_mesh": [4, 2, 1], "electron_barrier_with_HSE06_edges_eV": 1.19, "ceramic_HSE06_gap_on_its_mesh_eV": 5.23, "barrier_range_over_the_middle_atoms_eV": 0.83, "barrier_definition": "The bulk's HSE06 conduction edge, lined up on the electrostatic potential at the slab's middle atoms, less the slab's r²SCAN+rVV10 Fermi level. The range is the span of those atoms' line-ups. That span is between single sites of a thin, relaxed slab, and isn't the mean's error. In 173 test designs the innermost atoms alone moved the mean by at most about 0.25 eV.", "bulk_HSE06_and_r2SCAN_edges_seconds_on_16_CPUs": 103, "crystals": ["ZrO₂ is indexed in P21/c, with a = 5.131 Å, b = 5.232 Å, c = 5.290 Å, β = 99.2°, as DFT relaxed it."], "structure_relaxed_by_PET_MAD": {"cell_angstrom": [[-3.5, 6.566, 0.0], [-16.764, -6.566, 0.0], [0.0, 0.0, 30.045]], "elements": ["O", "O", "O", "O", "O", "O", "O", "O", "O", "Zr", "Zr", "Zr", "O", "O", "O", "Zr", "Zr", "Zr", "Zr", "Zr", "Zr", "O", "O", "O", "Zr", "Zr", "Zr", "O", "O", "O", "O", "O", "O", "O", "O", "O", "O", "O", "O", "O", "O", "O", "O", "O", "O", "Zr", "Zr", "Zr", "O", "O", "O", "Zr", "Zr", "Zr", "Zr", "Zr", "Zr", "O", "O", "O", "Zr", "Zr", "Zr", "O", "O", "O", "O", "O", "O", "O", "O", "O", "O", "O", "O", "O", "O", "O", "O", "O", "O", "Zr", "Zr", "Zr", "O", "O", "O", "Zr", "Zr", "Zr", "Zr", "Zr", "Zr", "O", "O", "O", "Zr", "Zr", "Zr", "O", "O", "O", "O", "O", "O", "O", "O", "O", "Pb", "Pb", "Pb", "Pb", "Pb", "Pb", "Pb", "Pb", "Pb", "Pb", "Pb", "Pb", "Pb", "Pb", "Pb", "Pb", "Pb", "Pb", "Pb", "Pb", "Pb", "Pb", "Pb", "Pb", "Pb", "Pb", "Pb", "Pb", "Pb", "Pb", "Pb", "Pb", "Pb", "Pb", "Pb", "Pb", "Pb", "Pb", "Pb", "Pb", "Pb", "Pb", "Pb", "Pb"], "positions_angstrom": [[-11.781, 1.572, 5.5], [-5.027, 1.572, 5.5], [-15.036, -4.994, 5.5], [-8.807, 2.448, 5.938], [-2.052, 2.448, 5.938], [-12.062, -4.118, 5.938], [-6.785, -0.765, 6.017], [-3.531, 5.801, 6.017], [-13.54, -0.765, 6.017], [-6.798, 1.498, 6.373], [-16.807, -5.068, 6.373], [-13.553, 1.498, 6.373], [-6.641, 3.634, 6.358], [-16.65, -2.932, 6.358], [-9.896, -2.932, 6.358], [-8.654, 4.407, 6.643], [-18.663, -2.158, 6.643], [-11.909, -2.158, 6.643], [-5.319, 5.115, 6.913], [-15.328, -1.451, 6.913], [-8.573, -1.451, 6.913], [-3.784, -0.566, 6.698], [-17.293, -0.566, 6.698], [-10.539, -0.566, 6.698], [-10.41, 1.501, 6.938], [-3.656, 1.501, 6.938], [-13.665, -5.064, 6.938], [-10.614, 3.671, 7.44], [-3.859, 3.671, 7.44], [-13.868, -2.895, 7.44], [-8.41, 0.525, 7.634], [-1.655, 0.525, 7.634], [-15.164, 0.525, 7.634], [-12.379, 1.45, 7.989], [-5.624, 1.45, 7.989], [-15.634, -5.116, 7.989], [-8.408, 4.09, 8.623], [-18.417, -2.476, 8.623], [-11.662, -2.476, 8.623], [-5.605, 4.805, 9.0], [-15.614, -1.76, 9.0], [-8.859, -1.76, 9.0], [-10.139, 1.708, 9.226], [-3.384, 1.708, 9.226], [-13.394, -4.858, 9.226], [-6.884, -2.649, 9.546], [-3.63, 3.917, 9.546], [-13.639, -2.649, 9.546], [-6.666, -0.604, 9.634], [-3.412, 5.962, 9.634], [-13.421, -0.604, 9.634], [-8.634, 0.29, 9.808], [-1.88, 0.29, 9.808], [-15.389, 0.29, 9.808], [-12.12, 0.954, 9.969], [-5.365, 0.954, 9.969], [-15.375, -5.611, 9.969], [-7.326, 1.867, 10.157], [-17.34, -4.699, 10.163], [-14.081, 1.867, 10.16], [-7.131, 3.909, 10.231], [-17.141, -2.65, 10.233], [-10.388, -2.657, 10.232], [-3.831, -0.456, 10.59], [-17.34, -0.457, 10.583], [-10.582, -0.454, 10.583], [-11.888, 3.005, 10.801], [-5.135, 3.002, 10.803], [-15.146, -3.561, 10.8], [-9.088, 3.738, 11.181], [-2.339, 3.743, 11.185], [-12.344, -2.821, 11.182], [-1.616, -0.169, 11.838], [-15.122, -0.166, 11.833], [-8.375, -0.136, 11.85], [-12.327, 0.71, 12.167], [-5.584, 0.702, 12.177], [-15.596, -5.858, 12.171], [-6.876, 4.163, 12.369], [-16.889, -2.405, 12.373], [-10.128, -2.391, 12.366], [-3.621, -0.239, 12.807], [-17.104, -0.236, 12.821], [-10.383, -0.23, 12.796], [-10.221, 1.822, 13.132], [-3.46, 1.812, 13.1], [-13.469, -4.746, 13.092], [-12.181, 2.709, 12.86], [-5.423, 2.705, 12.862], [-15.426, -3.855, 12.856], [-8.846, 3.414, 13.148], [-2.088, 3.411, 13.15], [-12.092, -3.153, 13.155], [-7.368, -2.351, 13.411], [-4.118, 4.198, 13.438], [-14.12, -2.367, 13.437], [-3.919, 6.322, 13.419], [-13.955, -0.242, 13.447], [-7.196, -0.24, 13.447], [-7.216, 2.018, 13.774], [-17.232, -4.559, 13.764], [-13.981, 2.022, 13.745], [-5.179, -1.192, 13.87], [-18.701, -1.188, 13.863], [-11.931, -1.184, 13.87], [-2.234, -0.337, 14.352], [-15.748, -0.33, 14.336], [-9.012, -0.334, 14.361], [-22.748, -1.18, 16.641], [-20.062, -3.178, 16.939], [-20.678, 1.732, 16.89], [-27.661, -2.589, 16.916], [-24.84, -4.273, 16.906], [-25.585, 0.458, 16.947], [-32.603, -3.776, 16.921], [-29.734, -5.523, 16.938], [-30.259, -0.59, 16.637], [-34.674, -6.693, 16.884], [-35.37, -1.89, 16.855], [-23.146, 1.045, 19.292], [-20.352, -0.741, 19.225], [-17.569, -2.51, 19.287], [-28.041, -0.157, 19.268], [-25.258, -1.922, 19.29], [-22.45, -3.731, 19.29], [-32.911, -1.353, 19.223], [-30.139, -3.124, 19.226], [-27.34, -4.913, 19.308], [-35.013, -4.309, 19.288], [-32.219, -6.129, 19.278], [-22.811, -1.331, 22.068], [-20.014, -3.122, 22.068], [-20.717, 1.653, 22.068], [-27.701, -2.525, 22.068], [-24.904, -4.316, 22.068], [-25.608, 0.46, 22.068], [-32.591, -3.719, 22.068], [-29.794, -5.509, 22.068], [-30.498, -0.734, 22.068], [-34.685, -6.703, 22.068], [-35.388, -1.928, 22.068], [-23.162, 1.056, 24.545], [-20.366, -0.734, 24.545], [-17.569, -2.525, 24.545], [-28.053, -0.137, 24.545], [-25.256, -1.928, 24.545], [-22.459, -3.719, 24.545], [-32.943, -1.331, 24.545], [-30.146, -3.122, 24.545], [-27.349, -4.912, 24.545], [-35.036, -4.316, 24.545], [-32.24, -6.106, 24.545]]}, "structure_relaxed_by_DFT": {"cell_angstrom": [[-3.5, 6.566, 0.0], [-16.764, -6.566, 0.0], [0.0, 0.0, 30.045]], "elements": ["O", "O", "O", "O", "O", "O", "O", "O", "O", "Zr", "Zr", "Zr", "O", "O", "O", "Zr", "Zr", "Zr", "Zr", "Zr", "Zr", "O", "O", "O", "Zr", "Zr", "Zr", "O", "O", "O", "O", "O", "O", "O", "O", "O", "O", "O", "O", "O", "O", "O", "O", "O", "O", "Zr", "Zr", "Zr", "O", "O", "O", "Zr", "Zr", "Zr", "Zr", "Zr", "Zr", "O", "O", "O", "Zr", "Zr", "Zr", "O", "O", "O", "O", "O", "O", "O", "O", "O", "O", "O", "O", "O", "O", "O", "O", "O", "O", "Zr", "Zr", "Zr", "O", "O", "O", "Zr", "Zr", "Zr", "Zr", "Zr", "Zr", "O", "O", "O", "Zr", "Zr", "Zr", "O", "O", "O", "O", "O", "O", "O", "O", "O", "Pb", "Pb", "Pb", "Pb", "Pb", "Pb", "Pb", "Pb", "Pb", "Pb", "Pb", "Pb", "Pb", "Pb", "Pb", "Pb", "Pb", "Pb", "Pb", "Pb", "Pb", "Pb", "Pb", "Pb", "Pb", "Pb", "Pb", "Pb", "Pb", "Pb", "Pb", "Pb", "Pb", "Pb", "Pb", "Pb", "Pb", "Pb", "Pb", "Pb", "Pb", "Pb", "Pb", "Pb"], "positions_angstrom": [[-11.781, 1.572, 5.5], [-5.027, 1.572, 5.5], [-15.036, -4.994, 5.5], [-8.807, 2.448, 5.938], [-2.052, 2.448, 5.938], [-12.062, -4.118, 5.938], [-6.785, -0.765, 6.017], [-3.531, 5.801, 6.017], [-13.54, -0.765, 6.017], [-6.798, 1.498, 6.373], [-16.807, -5.068, 6.373], [-13.553, 1.498, 6.373], [-6.641, 3.634, 6.358], [-16.65, -2.932, 6.358], [-9.896, -2.932, 6.358], [-8.654, 4.407, 6.643], [-18.663, -2.158, 6.643], [-11.909, -2.158, 6.643], [-5.319, 5.115, 6.913], [-15.328, -1.451, 6.913], [-8.573, -1.451, 6.913], [-3.784, -0.566, 6.698], [-17.293, -0.566, 6.698], [-10.539, -0.566, 6.698], [-10.41, 1.501, 6.938], [-3.656, 1.501, 6.938], [-13.665, -5.064, 6.938], [-10.614, 3.671, 7.44], [-3.859, 3.671, 7.44], [-13.868, -2.895, 7.44], [-8.41, 0.525, 7.634], [-1.655, 0.525, 7.634], [-15.164, 0.525, 7.634], [-12.379, 1.45, 7.989], [-5.624, 1.45, 7.989], [-15.634, -5.116, 7.989], [-8.408, 4.09, 8.623], [-18.417, -2.476, 8.623], [-11.662, -2.476, 8.623], [-5.605, 4.805, 9.0], [-15.614, -1.76, 9.0], [-8.859, -1.76, 9.0], [-10.139, 1.708, 9.226], [-3.384, 1.708, 9.226], [-13.394, -4.858, 9.226], [-6.884, -2.649, 9.546], [-3.63, 3.917, 9.546], [-13.639, -2.649, 9.546], [-6.666, -0.604, 9.634], [-3.412, 5.962, 9.634], [-13.421, -0.604, 9.634], [-8.634, 0.29, 9.808], [-1.88, 0.29, 9.808], [-15.389, 0.29, 9.808], [-12.12, 0.954, 9.969], [-5.365, 0.954, 9.969], [-15.375, -5.611, 9.969], [-7.331, 1.87, 10.126], [-17.343, -4.696, 10.13], [-14.085, 1.869, 10.125], [-7.135, 3.909, 10.246], [-17.145, -2.652, 10.248], [-10.392, -2.659, 10.25], [-3.838, -0.458, 10.556], [-17.346, -0.459, 10.551], [-10.59, -0.456, 10.552], [-11.895, 3.01, 10.785], [-5.142, 3.006, 10.782], [-15.152, -3.555, 10.784], [-9.087, 3.739, 11.156], [-2.336, 3.745, 11.157], [-12.344, -2.822, 11.156], [-1.618, -0.185, 11.794], [-15.124, -0.168, 11.799], [-8.371, -0.159, 11.802], [-12.332, 0.726, 12.139], [-5.583, 0.716, 12.142], [-15.593, -5.843, 12.14], [-6.876, 4.161, 12.354], [-16.889, -2.403, 12.357], [-10.13, -2.394, 12.355], [-3.599, -0.232, 12.799], [-17.089, -0.23, 12.81], [-10.356, -0.223, 12.786], [-10.214, 1.836, 13.056], [-3.454, 1.826, 13.027], [-13.47, -4.734, 13.041], [-12.174, 2.717, 12.879], [-5.414, 2.711, 12.87], [-15.419, -3.846, 12.871], [-8.837, 3.413, 13.154], [-2.084, 3.41, 13.155], [-12.09, -3.149, 13.168], [-7.357, -2.34, 13.374], [-4.108, 4.216, 13.373], [-14.112, -2.345, 13.39], [-3.902, 6.326, 13.383], [-13.923, -0.223, 13.418], [-7.17, -0.23, 13.413], [-7.244, 2.003, 13.689], [-17.264, -4.564, 13.68], [-14.013, 2.013, 13.67], [-5.172, -1.18, 13.821], [-18.694, -1.176, 13.824], [-11.925, -1.165, 13.826], [-2.222, -0.304, 14.294], [-15.74, -0.312, 14.294], [-8.997, -0.305, 14.296], [-22.906, -1.448, 16.52], [-20.123, -3.316, 16.639], [-20.584, 1.832, 16.621], [-27.831, -2.759, 16.622], [-24.915, -4.288, 16.663], [-25.619, 0.462, 16.72], [-32.621, -3.795, 16.672], [-29.668, -5.502, 16.671], [-30.498, -0.87, 16.52], [-34.717, -6.675, 16.665], [-35.499, -2.013, 16.56], [-23.142, 0.983, 18.935], [-20.425, -0.844, 18.832], [-17.593, -2.535, 19.032], [-28.154, -0.24, 18.914], [-25.344, -1.975, 19.0], [-22.505, -3.818, 19.052], [-32.988, -1.428, 18.946], [-30.206, -3.233, 19.048], [-27.364, -4.979, 19.005], [-35.002, -4.323, 19.043], [-32.242, -6.179, 18.941], [-22.83, -1.375, 21.66], [-20.033, -3.165, 21.66], [-20.736, 1.61, 21.66], [-27.72, -2.568, 21.66], [-24.923, -4.359, 21.66], [-25.626, 0.416, 21.66], [-32.61, -3.762, 21.66], [-29.813, -5.553, 21.66], [-30.516, -0.778, 21.66], [-34.703, -6.747, 21.66], [-35.406, -1.972, 21.66], [-23.181, 1.013, 24.137], [-20.384, -0.778, 24.137], [-17.588, -2.568, 24.137], [-28.071, -0.181, 24.137], [-25.275, -1.972, 24.137], [-22.478, -3.762, 24.137], [-32.962, -1.375, 24.137], [-30.165, -3.165, 24.137], [-27.368, -4.956, 24.137], [-35.055, -4.359, 24.137], [-32.258, -6.15, 24.137]]}, "run_times": ["search of a film's placings with PET-MAD (152 atoms): 154 s on 16 vCPUs (AMD EPYC).", "r²SCAN+rVV10 relaxation of a slab, 5 runs (44 to 152 atoms): 34 to 736 s each on 16 vCPUs (AMD EPYC, Intel Xeon).", "r²SCAN+rVV10 levels of a slab (152 atoms): 201 s on 16 vCPUs (AMD EPYC)."]}